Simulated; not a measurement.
{"formula": "CeYbSe3", "space_group": "Cmcm", "property": "surface energy and work function", "of": {"face": "(0 1 1)", "termination": "Se, with Se at 0.42 Å, Se at 1.05 Å and Ce2Yb2 at 1.67 Å beneath it as cut"}, "method": {"name": "r²SCAN+rVV10 on a slab", "program": "dft", "known_error": "In our r²SCAN tests on four faces of Fe and Ni, work functions were 0.25 to 1.0 eV too low, and Fe's mean surface energy matched measurement; other magnets' are untested."}, "notes": ["The slab was started in the crystal's magnetic order, and no other was tried at the face.", "Its f electrons can settle in other orbitals than the crystal's, which isn't checked directly. In our tests that moved a metal's surface energy by about 0.1 J/m², and made an oxide's far too high.", "The surface stress is rough: in our test on one face of a metal, it went from 0.8 to 1.9 N/m with the mesh and the thickness.", "The moments are sizes, for each element's outermost atoms, however deep those lie. Each is within a sphere whose radius is about 0.4 of its atom's shortest bond, so a change in that bond at the face changes the value by that alone.", "The cut breaks 9.1 Ce–Se (3.04 to 3.41 Å) and 3.0 Yb–Se (2.74 Å) bonds per nm², for the two new faces together.", "The slab is bare and stoichiometric. A learned potential (PET-OMat) chose its cut and starting positions, from which r²SCAN+rVV10 relaxed it, with its middle held. A reconstruction may have been missed, and no other thickness was tried.", "The values leave out spin–orbit coupling.", "The remaining notes are on the crystal's structure and ground state.", "r²SCAN leaves the 4f electron of trivalent Ce at the Fermi level, which can make an insulator a metal. A partly filled 4f shell has several states in r²SCAN, and a calculation can end in one that is up to 0.1 eV per atom above the lowest. r²SCAN binds trivalent Yb too weakly, by about 0.6 eV for each Yb atom beyond its usual error, and divalent YbCl₂ by 0.4, in our tests against measurement. It also puts Yb's filled 4f levels too high, which narrows the gap of a compound of divalent Yb or closes it.", "r²SCAN+rVV10 can give a metal moments that are too large, or that the real one lacks, and can choose the wrong order."], "caution": "The crystal's structure or ground state is in some doubt; see the notes after the results.", "values": {"surface_energy_J_per_m2": 0.65, "work_function_eV": 5.67, "tensile_surface_stress_averaged_over_directions_N_per_m": 1.1, "outer_atoms_move_out_from_slab_middle_A": {"Se": -0.22}, "moment_within_spheres_of_topmost_atoms_μB": {"Ce": 0.62, "Yb": 0.53}, "their_moment_within_spheres_in_the_crystal_μB": {"Ce": 0.74, "Yb": 0.56}}, "structure": {"cell": {"a": 4.026, "b": 13.192, "c": 9.843}, "sites": [["Ce", "4c", 0, 0.2508, 0.25], ["Yb", "4a", 0, 0, 0], ["Se", "4c", 0, 0.9083, 0.25], ["Se", "8f", 0, 0.3548, 0.5666]], "relaxed_in": "r²SCAN+rVV10", "starting_structure": "a measured one from the Crystallography Open Database", "slab": {"atoms": 60, "thickness_A": 11.8, "surface_cell": {"a": 8.05, "b": 16.93, "gamma": 103.6}}}, "ground_state": {"method": "r²SCAN+rVV10", "program": "dft", "energy_above_hull_meV_per_atom": 11, "magnetic_order": "antiferromagnetic"}, "notes_on_the_results": {"notes": ["The remaining notes are on the crystal's structure and ground state.", "One compound that might be among its lowest competing phases, Ce₄Yb₁₁Se₂₂ (from the Materials Project, space group C2/m, with 37 atoms in its primitive cell), went uncalculated, so the energy above the hull may be too low.", "In its magnetic order, a distortion strains the crystal by up to 0.2% and shifts atoms by up to 0.02 Å, which is averaged out in the structure that is given.", "With an open 4f shell on Yb, the crystal may really have a gap: in our tests r²SCAN left none in NaYbS₂, to which HSE06 gave 2.2 eV.", "A further run with spin–orbit coupling ended with markedly other moments than the ground state's, which may or may not be the coupling's doing."]}, "run_times": {"this_property": ["The learned potential PET-OMat, first guess at the structure, which DFT may not use (20 atoms): 7 s on 4 vCPUs (AMD EPYC).", "The learned potential PET-OMat, screening and relaxations of candidate slabs, 3 runs (at most 96 atoms): from 58 s (1 face) to 6.4 min (12 faces) on 16 vCPUs (AMD EPYC), summing to 9.1 min.", "r²SCAN+rVV10 relaxation in a fixed cell, 2 runs (spin-polarised, cell with vacuum, 6 steps): 5.3 min (60 atoms, 15 k-points) and 14 min (40 atoms, 30 k-points) on 16 vCPUs.", "r²SCAN+rVV10 single point, 4 runs (spin-polarised): from 1.7 min (20 atoms, 392 k-points) to 16 min (60 atoms, 28 k-points, cell with vacuum) on 16 vCPUs, summing to 37 min.", "r²SCAN+rVV10 relaxation in a fixed cell, with its SCF unconverged, 2 runs (40 atoms, 20 k-points, spin-polarised, cell with vacuum): 81 to 86 min each on 16 vCPUs (AMD EPYC).", "r²SCAN+rVV10 relaxation in a fixed cell, out of memory (40 atoms, 20 k-points, spin-polarised, cell with vacuum): 3 s on 32 vCPUs (Intel Xeon).", "Together these used 62 vCPU-hours.", "These runs were for 3 cuts of its faces together."]}}